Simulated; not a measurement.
{"formula": "Mg3WN4", "space_group": "Pmn2_1", "property": "Seebeck coefficient against doping and temperature", "of": {"carriers": "holes"}, "method": {"name": "Boltzmann equation at a constant relaxation time, on r²SCAN's bands with spin–orbit coupling", "program": "The DFT code and BoltzTraP2 26.3.1"}, "notes": ["BoltzTraP2 interpolated the bands from 188 k-points that symmetry leaves distinct, and misses further points near the edges by about 2 meV.", "Each mass is that of one parabolic band with as many holes and the same conductivity or Seebeck coefficient.", "The values without an axis are for grains of all orientations side by side.", "While one sign of carrier conducts, the coefficient depends on how the relaxation time changes with energy, and not on its length. The second set of values has scattering in proportion to the density of states, which in doped crystals missed measurements by more, nearly always falling short, and sometimes had the wrong sign.", "Doping only moves the Fermi level in the static crystal's bands, which is crude at 10²¹ per cm³. Phonon drag and polarons are left out, and whether the crystal can be so doped or so heated isn't calculated.", "The remaining notes are on the crystal's structure and ground state.", "The gap in r²SCAN is typically 20 to 30% too narrow, by our tests."], "caution": "Some of these results are doubtful; see the notes after them.", "values": {"net_doping_per_cm3": [1e+18, 1e+19, 1e+20, 1e+21], "seebeck_coefficient_microvolt_per_K": {"300 K": [694, 496, 303, 140], "600 K": [802, 604, 406, 217], "900 K": [853, 655, 457, 262]}, "seebeck_coefficient_with_scattering_by_density_of_states_microvolt_per_K": {"300 K": [603, 405, 213, 50], "600 K": [720, 521, 325, 142], "900 K": [791, 593, 395, 207]}, "seebeck_coefficient_by_axis_microvolt_per_K": {"a": {"300 K": [676, 478, 284, 116], "600 K": [782, 584, 386, 199], "900 K": [836, 637, 439, 246]}, "b": {"300 K": [697, 499, 306, 140], "600 K": [794, 596, 399, 207], "900 K": [838, 640, 442, 246]}, "c": {"300 K": [706, 508, 315, 154], "600 K": [817, 619, 421, 231], "900 K": [868, 670, 472, 277]}}, "conductivity_over_relaxation_time_1e18_per_ohm_m_s": {"300 K": [0.012, 0.12, 1.2, 9.6], "600 K": [0.0077, 0.077, 0.76, 6.9], "900 K": [0.0058, 0.058, 0.58, 5.5]}, "conductivity_over_relaxation_time_by_axis_1e18_per_ohm_m_s": {"a": {"300 K": [0.011, 0.11, 1.1, 7.9], "600 K": [0.006, 0.06, 0.59, 5.1], "900 K": [0.0042, 0.042, 0.41, 3.8]}, "b": {"300 K": [0.0095, 0.094, 0.92, 7.7], "600 K": [0.0059, 0.059, 0.58, 5.3], "900 K": [0.0043, 0.043, 0.42, 3.9]}, "c": {"300 K": [0.016, 0.16, 1.5, 13], "600 K": [0.011, 0.11, 1.1, 10], "900 K": [0.0091, 0.091, 0.91, 8.7]}}, "fermi_level_below_the_valence_band_top_eV": {"300 K": [-0.14, -0.08, -0.02, 0.06], "600 K": [-0.36, -0.24, -0.12, 0.01], "900 K": [-0.6, -0.42, -0.24, -0.06]}, "conductivity_mass_in_electron_masses": {"300 K": [2.3, 2.3, 2.4, 2.9], "600 K": [3.7, 3.7, 3.7, 4.1], "900 K": [4.8, 4.8, 4.9, 5.1]}, "seebeck_mass_in_electron_masses": {"300 K": [4.7, 4.7, 4.8, 5.5], "600 K": [5.5, 5.5, 5.5, 5.6], "900 K": [5.4, 5.4, 5.4, 5.4]}, "highest_power_factor_over_relaxation_time_1e10_W_per_m_K2_s": {"300 K": 19, "600 K": 33, "900 K": 38}, "doping_at_that_power_factor_per_cm3": {"300 K": 9e+20, "600 K": 1e+21, "900 K": 1e+21}, "seebeck_coefficient_at_that_power_factor_microvolt_per_K": {"300 K": 144, "600 K": 217, "900 K": 262}, "gap_of_these_bands_eV": 4.06}, "structure": {"cell": {"a": 6.734, "b": 5.821, "c": 5.243}, "sites": [["Mg", "2a", 0, 0.1622, 0], ["Mg", "4b", 0.2477, 0.3312, 0.4994], ["W", "2a", 0, 0.8295, 0.4911], ["N", "2a", 0, 0.1361, 0.5978], ["N", "2a", 0, 0.8271, 0.1378], ["N", "4b", 0.2308, 0.6772, 0.5986]], "relaxed_in": "r²SCAN", "starting_structure": "a calculated one from the Open Quantum Materials Database"}, "ground_state": {"method": "r²SCAN", "program": "dft", "energy_above_hull_meV_per_atom": 0, "magnetic_order": "none"}, "notes_on_the_results": {"notes": ["The bands have a gap of 4.06 eV, against a gap of 4.12 eV without spin–orbit coupling.", "Within 0.3 eV of their top, the valence bands have maxima at a point near k = (0, 0, 0.38) (2 valleys), at the zone-boundary point k = (0, 0.5, 0) (one valley, 0.01 eV lower), at the zone-boundary point k = (0.5, 0, 0.5) (one valley, shared by 2 bands, 0.06 eV lower), at a point near k = (0.5, 0.5, 0.32) (2 valleys, with one spin, 0.16 eV lower) and further off at other points. Here k is in the reciprocal axes of the conventional cell. Valleys with a barrier of under 15 meV between them count as one. Where the coupling parts the spins, a valley that is named for a point may lie beside it.", "The highest power factor is sought among the dopings of 10¹⁷ to 10²¹ per cm³ that give the coefficient the carriers' own sign, and leave the Fermi level within 0.5 eV of the gap. At 600 and 900 K it is still rising at one of those limits."], "on_the_method": {"known_error": "In our only tests with gaps over 1 eV in r²SCAN, on three oxides and TiCoSb, whose gaps reach 2.2 eV, it fell short of all 14 measured coefficients, typically by a third."}}, "run_times": {"this_property": ["r²SCAN+SOC single point with band energies (16 atoms, 48 k-points, bands at 45 k-points): 3 s on one H100 GPU.", "r²SCAN+SOC single point with band energies (16 atoms, 48 k-points, bands at 157 k-points): 38 s on 16 vCPUs (Intel Xeon 6975P-C).", "r²SCAN+SOC single point with band energies (16 atoms, 48 k-points, bands at 26 k-points): 50 s on 4 vCPUs (Intel Xeon Platinum 8488C).", "BoltzTraP2, band interpolation and Boltzmann transport (16 atoms, 32 bands, 188 irreducible k-points): 10 s on 4 vCPUs (AMD EPYC).", "BoltzTraP2, band interpolation and search for valleys (16 atoms, 32 bands, 188 irreducible k-points): 4 s on 4 vCPUs (AMD EPYC).", "Together these used 14 vCPU-minutes and 3 s of an H100."]}}